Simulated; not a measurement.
{"formula": "Y(SH)2Cl", "space_group": "P2_1/m", "property": "orbital make-up of the electronic states", "method": {"name": "r²SCAN+rVV10, with Löwdin's projections of the states", "program": "our DFT code", "known_error": "In our tests on 61 crystals, our DFT code and VASP agreed within 0.05 eV on a centre and 1 point on a share nine times in ten, but another choice of orbitals often changes a share by 10 to 60% of itself, and typically moves a centre by 0.1 eV, or by 0.3 for an early metal's d and 0.7 for a metal's p."}, "notes": ["Our DFT code projects the states on free atoms' orbitals, made orthogonal by Löwdin's method, and our own script averages over energy, so counts and shares are approximate.", "A shell's centre is the mean energy of the middle 80% of its filled states, over all its element's atoms, and its marks are the means around their 10% and 90% points. Its count includes its share of the bonds, so a formally empty shell has one too.", "Energies are from the valence-band top, and states are counted down to −12 eV, or −17 for Y 4d, S 3p and Cl 3p. A shell may have gaps between its marks, so its centre is a mean and needn't be a level. Weight in a distant band can pull a mark far out, and the centre too.", "The shares of the highest filled and the lowest empty state are means over any states that are degenerate with them. Those within 0.3 eV can differ, since a flatter band nearby can outweigh that state.", "The rest of the states lies in shells that aren't named, such as most elements' outer s, or in no orbital, as between the atoms. Most metals' empty p shells aren't projected on, so their neighbours' counts and shares take in part of that weight.", "The d shell of Y is wide enough to take in part of the neighbours' states, so its weight in the filled states can be too high.", "The remaining notes are on the crystal's structure and ground state.", "The gap in r²SCAN+rVV10 is typically 20 to 30% too narrow, by our tests."], "values": {"filled_shells": {"Y 4d": {"electrons_per_atom": 1.7, "centre_eV": null, "lower_mark_eV": null, "upper_mark_eV": -1.1}, "H 1s": {"electrons_per_atom": 0.5, "centre_eV": -5.0, "lower_mark_eV": -5.9, "upper_mark_eV": -2.8}, "S 3p": {"electrons_per_atom": 4.6, "centre_eV": -2.61, "lower_mark_eV": null, "upper_mark_eV": -0.8}, "Cl 3p": {"electrons_per_atom": 5.5, "centre_eV": -2.84, "lower_mark_eV": -3.8, "upper_mark_eV": -1.5}}, "shares_within_0.3_eV_of_the_valence_band_top_percent": {"S 3p": 91, "Y 4d": 5, "Cl 3p": 2, "the rest": 2}, "shares_within_0.3_eV_of_the_conduction_band_bottom_percent": {"Y 4d": 74, "H 1s": 6, "Cl 3p": 4, "S 3p": 2, "the rest": 15}, "shares_of_the_highest_filled_state_percent": {"S 3p": 92, "Y 4d": 4, "Cl 3p": 2, "the rest": 1}, "shares_of_the_lowest_empty_state_percent": {"Y 4d": 72, "H 1s": 6, "Cl 3p": 4, "S 3p": 1, "the rest": 17}}, "structure": {"cell": {"a": 7.347, "b": 3.87, "c": 7.928, "beta": 102.98}, "sites": [["Y", "2e", 0.1304, 0.25, 0.2734], ["H", "2e", 0.2758, 0.25, 0.8475], ["H", "2e", 0.6486, 0.25, 0.3737], ["S", "2e", 0.1151, 0.25, 0.902], ["S", "2e", 0.8294, 0.25, 0.4577], ["Cl", "2e", 0.6138, 0.25, 0.7694]], "relaxed_in": "r²SCAN+rVV10", "starting_structure": "a calculated one, made by putting other elements into a structure from the Materials Project or the Crystallography Open Database and relaxing it with the learned potential PET-OMat"}, "ground_state": {"method": "r²SCAN+rVV10", "program": "our DFT code", "energy_above_hull_meV_per_atom": 10, "magnetic_order": "none"}, "notes_on_the_results": {"notes": ["Part of Y 4d lies far down, among the s bands, which pull its lower mark down to −12.3 eV, and can pull its centre too, which comes out at −3.64 eV, so neither is given as a value.", "Part of S 3p lies far down, among the s bands, which pull its lower mark down to −5.6 eV, so that isn't given as a value."]}, "run_times": {"this_property": ["Our DFT code, r²SCAN+rVV10 single point with density of states (12 atoms, 112 k-points, 784-point k-mesh for the density of states): 30 s on 16 vCPUs (Intel Xeon)."]}}